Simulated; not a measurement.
{"formula": "Ca3Pd8Bi", "space_group": "R3m", "property": "electric field gradients and quadrupole couplings", "method": {"name": "r²SCAN", "program": "our DFT code", "known_error": "In our tests on 74 crystals, 83 quadrupole couplings of various elements lay typically 10% from the measured ones, and within 25% four times in five, though small ones can be far off."}, "notes": ["The gradients are for atoms at rest. Vzz is the tensor's principal value of largest size. A coupling is the size of eQVzz/h, for the isotope's tabulated quadrupole moment Q (Stone, IAEA, INDC(NDS)-0833, 2021, and for Bi arXiv:2503.19488). A site's number counts its element's sites in the structure's order. The gradients are calculated with harder PAW data than usual, which can change the gradients at elements other than Bi by about a tenth.", "Spin–orbit coupling is left out, which can move the gradients at and beside Bi. In our tests it moved some heavy elements' by next to nothing, and Bi's in Bi₂Se₃ by over half."], "caution": "Some of these results are doubtful; see the notes after them.", "values": {"sites": {"Ca1": {"Vzz_1e21_V_per_m2": 0.64, "asymmetry": 0.0, "isotope": "43Ca", "quadrupole_coupling_size_MHz": 0.628, "highest_NQR_line_MHz": 0.135}, "Ca2": {"Vzz_1e21_V_per_m2": -0.18, "asymmetry": 0.0, "isotope": "43Ca", "quadrupole_coupling_size_MHz": 0.181, "highest_NQR_line_MHz": 0.039}, "Ca3": {"Vzz_1e21_V_per_m2": 0.77, "asymmetry": 0.0, "isotope": "43Ca", "quadrupole_coupling_size_MHz": 0.763, "highest_NQR_line_MHz": 0.163}, "Pd1": {"Vzz_1e21_V_per_m2": -6.7, "asymmetry": 0.0, "isotope": "105Pd", "quadrupole_coupling_size_MHz": 107, "highest_NQR_line_MHz": 32.1}, "Pd2": {"Vzz_1e21_V_per_m2": -8.98, "asymmetry": 0.0, "isotope": "105Pd", "quadrupole_coupling_size_MHz": 143, "highest_NQR_line_MHz": 43.0}, "Pd3": {"Vzz_1e21_V_per_m2": -9.29, "asymmetry": 0.22, "isotope": "105Pd", "quadrupole_coupling_size_MHz": 148, "highest_NQR_line_MHz": 44.1}, "Pd4": {"Vzz_1e21_V_per_m2": -9.47, "asymmetry": 0.06, "isotope": "105Pd", "quadrupole_coupling_size_MHz": 151, "highest_NQR_line_MHz": 45.3}, "Bi": {"Vzz_1e21_V_per_m2": 17.4, "asymmetry": 0.0, "Vzz_axis": "along c", "isotope": "209Bi", "quadrupole_coupling_size_MHz": 177, "highest_NQR_line_MHz": 29.5}}}, "structure": {"cell": {"a": 5.435, "c": 26.517}, "sites": [["Ca", "3a", 0, 0, 0], ["Ca", "3a", 0, 0, 0.1286], ["Ca", "3a", 0, 0, 0.5104], ["Pd", "3a", 0, 0, 0.3145], ["Pd", "3a", 0, 0, 0.815], ["Pd", "9b", 0.1655, 0.8345, 0.3998], ["Pd", "9b", 0.1664, 0.8336, 0.8978], ["Bi", "3a", 0, 0, 0.6386]], "relaxed_in": "r²SCAN", "starting_structure": "a calculated one from the Alexandria database"}, "ground_state": {"method": "r²SCAN", "program": "our DFT code", "energy_above_hull_meV_per_atom": 31, "magnetic_order": "none"}, "notes_on_the_results": {"notes": ["By Löwdin's projections, Bi's p orbital along the axis of Vzz holds 1.00 electrons, and the two across it 1.10 each on average. These counts move charge from anions to cations, so they compare only between sites with like neighbours, and to about 0.03 electron. In our tests an imbalance of under 0.2 electron followed the gradient poorly.", "The gradient at Pd1, Pd2, Pd3 and Pd4 is what is left of large parts that cancel. In our repeats of gradients over 0.3 × 10²¹ V/m² that passed our other checks, our DFT code's and VASP's sizes differed by over a quarter at 3 of 36 sites of Pd and 12 of 55 of Pt.", "At Ca1, Ca2, Ca3, Pd1, Pd2, Pd3 and Pd4, a coarser mesh of k-points may change the gradient by up to a quarter, or by 0.04 × 10²¹ V/m² where it is small."]}, "run_times": {"this_property": ["Our DFT code, r²SCAN single point with electric field gradients (12 atoms, 864 k-points, 800 eV cutoff): 55 s on 16 vCPUs (AMD EPYC).", "Our DFT code, r²SCAN single point with electric field gradients (12 atoms, 500 k-points, 800 eV cutoff): 2.6 min on 4 vCPUs (AMD EPYC).", "Our DFT code, r²SCAN single point (12 atoms, 500 k-points): 67 s on 4 vCPUs (AMD EPYC).", "Together these used 30 vCPU-minutes."]}}